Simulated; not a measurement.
{"formula": "SrYb(CN2)Cl2", "space_group": "Cm", "property": "band gap", "method": {"name": "HSE06, without phonons or spin–orbit coupling, but for the values that name the coupling", "program": "dft", "known_error": "In our tests on two compounds of divalent ytterbium, HSE06's gap without spin–orbit coupling was 0.3 and 0.85 eV narrower than the measured one."}, "notes": ["The change that spin–orbit coupling makes to the gap is from HSE06 made self-consistent with it.", "HSE06 puts ytterbium's filled 4f levels too high, so a gap that starts from them is too narrow, and far too narrow with the coupling.", "Coordinates of k are in the reciprocal axes of the conventional cell.", "The remaining notes are on the crystal's structure and ground state.", "r²SCAN binds trivalent Yb too weakly, by about 0.6 eV for each Yb atom beyond its usual error, and divalent YbCl₂ by 0.4, in our tests against measurement.", "r²SCAN puts ytterbium's filled 4f states too high, so the real gap may be much wider than r²SCAN's."], "values": {"band_gap_eV": 2.97, "gap_type": "indirect", "valence_top_at": "zone-boundary point k = (1, 0, 0)", "conduction_bottom_at": "Γ", "least_direct_gap_eV": 3.03, "least_direct_gap_at": "Γ", "band_gap_with_spin_orbit_eV": 2.36, "least_direct_gap_with_spin_orbit_eV": 2.41}, "structure": {"cell": {"a": 9.501, "b": 4.101, "c": 7.108, "beta": 98.28}, "sites": [["Sr", "2a", 0, 0, 0], ["Yb", "2a", 0.3675, 0, 0.5423], ["C", "2a", 0.6816, 0, 0.7556], ["N", "2a", 0.5645, 0, 0.8098], ["N", "2a", 0.7986, 0, 0.7005], ["Cl", "2a", 0.0551, 0, 0.4266], ["Cl", "2a", 0.3114, 0, 0.1336]], "relaxed_in": "r²SCAN", "starting_structure": "a calculated one from the Open Quantum Materials Database"}, "ground_state": {"method": "r²SCAN", "program": "dft", "energy_above_hull_meV_per_atom": 24, "band_gap_eV": 0.94, "band_gap_with_spin_orbit_eV": 0.48, "magnetic_order": "none"}, "run_times": {"this_property": ["HSE06 single point with band energies, 2 runs (7 atoms): 21 s (30 k-points, bands at 2 k-points) and 53 s (108 k-points, bands at 6 k-points) on 16 vCPUs.", "HSE06+SOC single point with band energies (7 atoms, 30 k-points, bands at 2 k-points): 1.9 min on 16 vCPUs (Intel Xeon).", "Together these used 50 vCPU-minutes."]}}